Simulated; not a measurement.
{"formula": "Ag4(SeO4)I2", "space_group": "Pna2_1", "property": "band gap", "method": {"name": "HSE06, without phonons or spin–orbit coupling, but for the values that name the coupling", "program": "dft", "known_error": "In our tests on 80 compounds of Cu or Ag, HSE06 missed the measured gap by 0.35 eV on average, and was usually too narrow."}, "notes": ["The change that spin–orbit coupling makes to the gap is from HSE06 made self-consistent with it.", "Coordinates of k are in the reciprocal axes of the conventional cell."], "structure": {"cell": {"a": 9.398, "b": 13.025, "c": 7.193}, "sites": [["Ag", "4a", 0.0277, 0.0227, 0], ["Ag", "4a", 0.034, 0.7609, 0.1854], ["Ag", "4a", 0.1193, 0.4114, 0.2564], ["Ag", "4a", 0.231, 0.1938, 0.1043], ["Se", "4a", 0.1856, 0.4307, 0.7583], ["I", "4a", 0.0474, 0.8139, 0.7714], ["I", "4a", 0.2402, 0.111, 0.7348], ["O", "4a", 0.1254, 0.3663, 0.9396], ["O", "4a", 0.1268, 0.3697, 0.5716], ["O", "4a", 0.1362, 0.5518, 0.7598], ["O", "4a", 0.1351, 0.9268, 0.2553]], "relaxed_in": "r²SCAN", "starting_structure": "a measured one from the Crystallography Open Database"}, "values": {"band_gap_eV": 2.11, "gap_type": "direct", "valence_top_at": "Γ", "conduction_bottom_at": "Γ", "least_direct_gap_eV": 2.11, "band_gap_with_spin_orbit_eV": 2.04, "gap_type_with_spin_orbit": "indirect, but nearly direct", "least_direct_gap_with_spin_orbit_eV": 2.05}, "ground_state": {"method": "r²SCAN", "program": "dft", "energy_above_hull_meV_per_atom": 6, "band_gap_eV": 1.27, "band_gap_with_spin_orbit_eV": 1.24, "magnetic_order": "none"}, "notes_on_the_results": {"notes": ["The valence bands are as high at a point near k = (0, 0, 0.36), to within 0.01 eV."]}, "run_times": {"this_property": ["HSE06 single point with band energies, 2 runs (44 atoms): 2.4 min (4 k-points, bands at 2 k-points) and 4.0 min (8 k-points, bands at 5 k-points) on 32 vCPUs (Intel Xeon).", "HSE06+SOC single point with band energies (44 atoms, 4 k-points, bands at 2 k-points): 14 min on 32 vCPUs (Intel Xeon).", "Together these used 11 vCPU-hours."]}}